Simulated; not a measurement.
{"material": "amorphous Hf₅₃Zr₂₆Al₁₃Ba₈ oxynitride with 28% N", "family": "amorphous high-κ oxides", "design": {"base": "Hf", "second": "Al", "second_percent": 13, "third": "Ba", "third_percent": 8, "fourth": "Zr", "fourth_percent": 26, "nitrogen": 28}, "nominal_atomic_percent": {"Al": 4.95, "Ba": 3.05, "Hf": 20.17, "N": 17.34, "O": 44.59, "Zr": 9.9}, "method": "One cell of this glass, which learned potentials quenched from the melt and DFT then relaxed. One cell's values scatter about the glass's. Springs kept the hot anions from pairing. So fast a quench leaves more disorder than a real glass has, and the composition may really crystallise or unmix. VASP then calculated the cells in r²SCAN+rVV10 at one k-point, without spin. A cell counts as relaxed if no force is over 0.15 eV/Å. A learned potential proposes how the ions follow a strain or a field, and directions in which it slides are pinned. That can leave one cell's modulus a fifth too high. The moduli are Voigt's averages, an upper bound. Neighbours are counted within 1.32 times the cation's usual distance to its three nearest anions, and their means are over the cations. The mean bond length averages each kind of bond's median. The formation energy is from the elements' crystals and molecules, whose runs had their own cutoff and k-meshes, with no correction. The electrons' responses are plain r²SCAN's. The spectrum is of independent electrons on a finer mesh, with the empty bands raised by HSE06's shift. Tauc's line is fitted where α is 30,000 to 200,000 per cm, and no gap is given where it ends well below the cells' lowest transitions. The index is at 633 nm, from ε∞ in a finite field, with that spectrum's dispersion.", "check_against_measurements": {"summary": "Against measurements on dense films and bulk glasses of oxides and oxynitrides, this method's mean error, and its root-mean-square error in a change, were: density 1% low and 5% (45 cases); Young's modulus 18% low and 21% (29 cases); index 1% high and 3% (34 cases); dielectric constant κ 3% low and 37% (76 cases); Tauc gap 13% low and 23% (31 cases, and 1 with no value). Over amorphous materials of all sorts, they were 1% high and 2% for 50 bond lengths, and 1% high and 13% for 53 coordination numbers. No formation energy or thermal conductivity was compared.", "properties": {"density": {"bar": "met", "least_change_taken_as_resolved": "12%"}, "Young's modulus": {"bar": "missed, with an error in a change of 21% (23% among films), against a bar of 11% and 64% for predicting no change", "least_change_taken_as_resolved": "26%"}, "refractive index": {"bar": "missed, with an error in a change of 4.1% among films, against a bar of 3.5% and 19% for predicting no change", "least_change_taken_as_resolved": "7%"}, "dielectric constant κ": {"bar": "missed, with an error in a change of 37% (45% among films), against a bar of 15% and 90% for predicting no change", "least_change_taken_as_resolved": "57%"}, "Tauc gap": {"bar": "missed, with an error in a change of 23%, against a bar of 9% and 39% for predicting no change", "least_change_taken_as_resolved": "26%"}, "mean bond length": {"bar": "missed, with an error in a change of 2.7% among films, against a bar of 2% and 22% for predicting no change", "least_change_taken_as_resolved": "4%"}, "mean coordination number": {"bar": "missed, with an error in a change of 13% (15% among films), against a bar of 10% and 69% for predicting no change", "least_change_taken_as_resolved": "17%"}}}, "atoms_in_the_cell": {"Al": 5, "Ba": 3, "Hf": 20, "N": 17, "O": 43, "Zr": 9}, "density_g_per_cm3": 7.339, "youngs_modulus_gpa": 137.977, "mean_coordination": 5.892, "mean_bond_length_angstrom": 2.198, "formation_energy_ev_per_atom": -3.013, "static_dielectric_constant": 18.01, "refractive_index": 2.191, "tauc_gap_ev": 3.88, "bulk_modulus_gpa": 120.87, "shear_modulus_gpa": 52.673, "electronic_dielectric_constant": 4.586, "hse06_gap_between_levels_at_gamma_ev": 3.992, "failures": [], "structure_from_the_learned_potential": {"cubic_cell_side_angstrom": 10.989, "positions_angstrom": {"Al": [[9.363, 3.495, 10.904], [4.116, 4.92, 8.323], [8.178, 2.489, 3.017], [5.451, 5.258, 3.018], [5.535, 2.192, 8.691]], "Ba": [[9.232, 1.895, 7.688], [2.086, 3.711, 10.918], [0.631, 1.944, 3.612]], "Hf": [[6.031, 4.512, 10.561], [8.197, 7.613, 3.2], [8.792, 0.573, 1.174], [0.956, 10.524, 6.889], [6.312, 0.234, 3.859], [0.362, 7.483, 4.701], [5.452, 10.766, 7.042], [3.086, 0.146, 1.307], [1.27, 8.03, 9.972], [0.107, 5.848, 1.904], [0.394, 9.376, 1.83], [5.481, 6.605, 5.631], [2.996, 7.425, 1.725], [8.925, 10.225, 4.702], [2.86, 7.903, 7.054], [7.518, 5.014, 8.062], [5.274, 7.705, 9.76], [5.757, 9.43, 1.406], [0.297, 0.628, 10.118], [1.07, 5.255, 7.124]], "N": [[1.463, 8.898, 5.662], [1.186, 4.43, 2.742], [8.474, 2.529, 1.217], [6.945, 8.674, 10.767], [6.747, 0.885, 8.24], [7.108, 9.355, 3.031], [2.534, 4.092, 7.975], [8.56, 0.703, 3.352], [4.098, 1.242, 7.957], [4.979, 0.211, 2.327], [1.927, 6.186, 5.564], [1.241, 7.506, 2.868], [1.022, 9.88, 8.931], [7.137, 6.64, 6.804], [2.26, 0.907, 10.542], [10.842, 0.187, 1.112], [5.716, 4.008, 8.284]], "O": [[4.338, 6.447, 7.408], [3.314, 9.901, 7.176], [1.322, 6.941, 8.242], [5.728, 9.277, 8.386], [8.652, 8.916, 8.732], [10.25, 4.907, 0.402], [3.912, 8.925, 2.789], [10.611, 2.552, 10.03], [0.989, 1.383, 7.837], [4.257, 8.176, 5.447], [10.116, 10.85, 6.156], [1.867, 10.586, 2.928], [6.784, 6.274, 9.778], [2.096, 9.12, 0.63], [5.886, 4.287, 1.604], [7.174, 10.587, 5.708], [10.531, 8.244, 0.145], [8.523, 6.912, 1.412], [6.437, 2.29, 3.37], [4.32, 5.501, 10.031], [4.396, 10.28, 10.874], [3.296, 8.279, 9.219], [10.038, 9.05, 3.315], [6.847, 0.216, 0.537], [1.682, 6.463, 0.38], [9.141, 6.302, 8.744], [9.846, 6.207, 3.687], [9.12, 0.264, 10.031], [2.6, 3.152, 5.075], [3.827, 5.788, 2.559], [10.334, 6.413, 6.338], [4.706, 0.054, 5.11], [4.778, 7.672, 0.693], [8.856, 8.231, 5.234], [5.404, 2.565, 10.469], [10.988, 3.774, 6.206], [8.244, 3.968, 6.553], [2.033, 0.58, 5.52], [7.989, 3.936, 9.822], [4.829, 4.947, 4.698], [9.312, 3.441, 3.846], [3.525, 2.173, 1.62], [6.612, 6.432, 3.724]], "Zr": [[5.52, 2.024, 1.471], [8.82, 7.655, 7.196], [3.182, 10.604, 9.251], [2.634, 4.866, 4.107], [8.593, 7.457, 10.459], [7.354, 10.38, 9.56], [2.573, 2.257, 6.912], [3.091, 9.889, 4.529], [9.536, 4.722, 5.258]]}}, "structure_relaxed_by_dft": {"cubic_cell_side_angstrom": 10.988, "positions_angstrom": {"Al": [[9.38, 3.503, 10.874], [4.139, 4.927, 8.317], [8.141, 2.511, 2.98], [5.447, 5.265, 3.007], [5.541, 2.188, 8.677]], "Ba": [[9.219, 1.853, 7.677], [2.065, 3.742, 10.914], [0.602, 1.946, 3.652]], "Hf": [[6.048, 4.5, 10.546], [8.229, 7.628, 3.19], [8.839, 0.576, 1.185], [0.962, 10.519, 6.881], [6.293, 0.25, 3.874], [0.407, 7.417, 4.764], [5.471, 10.729, 7.046], [3.046, 0.127, 1.318], [1.267, 8.016, 9.974], [0.053, 5.869, 1.913], [0.361, 9.394, 1.811], [5.503, 6.62, 5.592], [2.961, 7.423, 1.744], [8.92, 10.255, 4.673], [2.878, 7.876, 7.063], [7.519, 5.044, 8.051], [5.25, 7.687, 9.798], [5.721, 9.398, 1.475], [0.316, 0.632, 10.078], [1.067, 5.215, 7.147]], "N": [[1.468, 8.885, 5.667], [1.15, 4.469, 2.791], [8.516, 2.536, 1.195], [6.929, 8.647, 10.821], [6.756, 0.873, 8.246], [7.001, 9.32, 3.138], [2.557, 4.078, 7.99], [8.51, 0.734, 3.345], [4.116, 1.217, 7.956], [4.943, 0.214, 2.349], [1.954, 6.173, 5.598], [1.155, 7.569, 2.862], [1.023, 9.86, 8.919], [7.223, 6.65, 6.7], [2.286, 0.891, 10.514], [10.903, 0.26, 1.105], [5.731, 4.008, 8.289]], "O": [[4.393, 6.447, 7.399], [3.305, 9.88, 7.173], [1.328, 6.912, 8.249], [5.68, 9.283, 8.445], [8.597, 8.922, 8.728], [10.304, 4.902, 0.357], [3.875, 8.937, 2.776], [10.599, 2.557, 9.967], [1.01, 1.363, 7.86], [4.268, 8.18, 5.444], [10.165, 10.925, 6.065], [1.829, 10.569, 2.95], [6.782, 6.287, 9.756], [2.089, 9.108, 0.619], [5.866, 4.307, 1.582], [7.206, 10.581, 5.726], [10.517, 8.269, 0.118], [8.594, 6.878, 1.423], [6.399, 2.309, 3.33], [4.335, 5.516, 10.02], [4.399, 10.259, 10.908], [3.282, 8.253, 9.221], [9.765, 9.178, 3.01], [6.866, 0.192, 0.598], [1.666, 6.462, 0.404], [9.145, 6.321, 8.719], [9.838, 6.212, 3.704], [9.119, 0.24, 10.054], [2.653, 3.117, 5.07], [3.806, 5.787, 2.58], [10.361, 6.355, 6.37], [4.712, 0.038, 5.139], [4.741, 7.651, 0.723], [9.155, 8.261, 5.197], [5.419, 2.552, 10.457], [0.014, 3.754, 6.164], [8.257, 3.93, 6.606], [2.055, 0.577, 5.53], [7.999, 3.973, 9.815], [4.848, 4.946, 4.696], [9.243, 3.46, 3.854], [3.476, 2.174, 1.608], [6.613, 6.434, 3.693]], "Zr": [[5.466, 2.016, 1.467], [8.876, 7.676, 7.184], [3.219, 10.572, 9.26], [2.645, 4.834, 4.127], [8.578, 7.462, 10.458], [7.316, 10.394, 9.627], [2.598, 2.237, 6.927], [3.083, 9.898, 4.544], [9.5, 4.718, 5.276]]}}, "run_times": ["melt and quench on the learned potential PET-MAD-S 1.6 (with VASP's single points, to correct its pressure), 6 runs (97 to 100 atoms): 5,288 to 6,688 s each on 4 vCPUs (AMD EPYC).", "r²SCAN+rVV10 relaxation in VASP, 6 runs (97 to 100 atoms): 408 to 1,506 s each on 16 vCPUs (AMD EPYC, Intel Xeon).", "r²SCAN response to a field in VASP, 4 runs (97 to 100 atoms): 1,083 to 2,421 s each on 16 vCPUs (AMD EPYC, Intel Xeon).", "r²SCAN+rVV10 force constants in VASP, 4 runs (97 to 100 atoms): 822 to 1,070 s each on 16 vCPUs (AMD EPYC).", "r²SCAN+rVV10 elastic constants in VASP, 6 runs (97 to 100 atoms): 726 to 1,523 s each on 16 vCPUs (AMD EPYC, Intel Xeon).", "HSE06 levels in VASP, 4 runs (97 to 100 atoms): 175 to 337 s each on 16 vCPUs (AMD EPYC, Intel Xeon).", "r²SCAN optical spectrum in VASP, 4 runs (97 to 100 atoms): 605 to 1,191 s each on 16 vCPUs (AMD EPYC, Intel Xeon)."]}